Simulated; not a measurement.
{"formula": "CsAgMnCl6", "space_group": "P312", "property": "orbital make-up of the electronic states", "method": {"name": "r²SCAN+U+rVV10 (U = 1.7 eV on Mn), with Löwdin's projections of the states", "program": "our DFT code", "known_error": "In our tests on eleven compounds of Cr to Ni, VASP's U, which acts on other orbitals than our DFT code's, gave the d states 1 to 9 points more of the valence edge, in one made the lowest empty state another band's, and moved the d states' centre up by up to 0.4 eV and the anion's p down by up to 0.6 in the five where those were compared, while another choice of orbitals often changes a share by 10 to 60% of itself."}, "notes": ["Our DFT code projects the states on free atoms' orbitals, made orthogonal by Löwdin's method, and our own script averages over energy, so counts and shares are approximate.", "A shell's centre is the mean energy of the middle 80% of its filled states, over all its element's atoms, and its marks are the means around their 10% and 90% points. Its count includes its share of the bonds, so a formally empty shell has one too.", "Energies are from the valence-band top, and states are counted down to −12 eV, or −17 for Cs 5p and Cl 3p. A shell may have gaps between its marks, so its centre is a mean and needn't be a level. Weight in a distant band can pull a mark far out, and the centre too.", "The U lowers the filled states of the shell that it acts on and raises the empty ones, so these figures depend on its size.", "The shares of the highest filled and the lowest empty state are means over any states that are degenerate with them. Those within 0.3 eV can differ, since a flatter band nearby can outweigh that state.", "The rest of the states lies in shells that aren't named, such as most elements' outer s, or in no orbital, as between the atoms. Most metals' empty p shells aren't projected on, so their neighbours' counts and shares take in part of that weight.", "The empty d shell of Cs isn't projected on, so the other atoms' shares take in part of that weight.", "These states are calculated without spin–orbit coupling, which would split Cs 5p.", "The remaining notes are on the crystal's structure and ground state.", "r²SCAN+U+rVV10 can choose the wrong magnetic order, or give one to a crystal that really has none."], "caution": "The crystal's structure or ground state is in some doubt; see the notes after the results.", "values": {"filled_shells": {"Cs 5p": {"electrons_per_atom": 6.0, "centre_eV": -6.74, "lower_mark_eV": -6.8, "upper_mark_eV": -6.4}, "Ag 4d": {"electrons_per_atom": 9.4, "centre_eV": -3.87, "lower_mark_eV": -4.9, "upper_mark_eV": -1.5}, "Mn 3d": {"electrons_per_atom": 5.1, "centre_eV": -3.11, "lower_mark_eV": -4.3, "upper_mark_eV": -0.7}, "Cl 3p": {"electrons_per_atom": 5.5, "centre_eV": -2.25, "lower_mark_eV": -4.3, "upper_mark_eV": -0.9}}, "shares_within_0.3_eV_of_the_valence_band_top_percent": {"Cl 3p": 64, "Mn 3d": 27, "Ag 4d": 6, "the rest": 3}, "shares_within_0.3_eV_of_the_conduction_band_bottom_percent": {"Cl 3p": 67, "Ag 4d": 26, "Mn 3d": 5, "the rest": 2}, "shares_of_the_highest_filled_state_percent": {"Cl 3p": 66, "Mn 3d": 25, "Ag 4d": 6, "the rest": 2}, "shares_of_the_lowest_empty_state_percent": {"Cl 3p": 66, "Ag 4d": 31, "the rest": 2}, "other_spins_edge_below_the_valence_band_top_eV": 0.38, "other_spins_edge_above_the_conduction_band_bottom_eV": 4.16, "top_and_bottom_have_opposite_spins": false}, "structure": {"cell": {"a": 6.504, "c": 7.686}, "sites": [["Cs", "1a", 0, 0, 0], ["Ag", "1d", "1/3", "2/3", 0.5], ["Mn", "1f", "2/3", "1/3", 0.5], ["Cl", "6l", 0.3774, 0.0061, 0.6864]], "relaxed_in": "r²SCAN+U+rVV10 (U = 1.7 eV on Mn)", "starting_structure": "a calculated one from the Alexandria database"}, "ground_state": {"method": "r²SCAN+U+rVV10", "program": "our DFT code", "energy_above_hull_meV_per_atom": 109, "magnetic_order": "ferrimagnetic", "kind_of_order_is_decided_in_this_method": false}, "notes_on_the_results": {"notes": ["The highest energy at which Cs 5p holds most of the states is −6.68 eV, and the next band begins 1.50 eV above that.", "The remaining notes are on the crystal's structure and ground state.", "The magnetic order is undecided, since the lowest states are too close to rank with confidence.", "The electrons with a U may settle in several states, and this is the lowest that a search found in this cell.", "The crystal has moments on Ag, which has no U, and in our tests on such compounds so narrow a gap in r²SCAN+U+rVV10 was typically a seventh of HSE06's."]}, "run_times": {"this_property": ["Our DFT code, r²SCAN+U+rVV10 single point with density of states (9 atoms, 245 k-points, 800-point k-mesh for the density of states, spin-polarised): 63 s on 16 vCPUs (Intel Xeon)."]}}